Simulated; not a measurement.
{"formula": "SrAgRu2O8", "space_group": "C2/m", "property": "Mössbauer parameters", "of": {"nucleus": "99Ru"}, "method": {"name": "r²SCAN", "program": "dft", "known_error": "In our tests its isomer shifts missed 11 measured ones by 0.06 mm/s on average, of a range of 1.9."}, "notes": ["The parameters are for atoms at rest. Velocities are for the γ ray of 89.4 keV. The coupling is eQVzz, for the excited level's tabulated quadrupole moment Q of +231 mb (Stone, IAEA, INDC(NDS)-0833, 2021).", "The hyperfine field rests on the calculated magnetic order, leaves out its orbital and dipolar parts, which can be as large, and isn't given as a value. In our tests on two oxides, with parallel spins, it was 0.9 and 2.9 times the measured one.", "The isomer shift is against Ru metal, from the density at the nucleus by a straight line that is fitted to the measured shifts of 11 sites. Four of those are complex ions, which we calculated in salts of our own choice. We haven't compared this nucleus's calculated couplings with measured ones.", "The gradients are those of the magnetic state, whose order, uneven filling of the orbitals or slight distortion can give a site a gradient or an asymmetry that the structure's symmetry forbids.", "The gradient at Ru depends on how its open d shell is filled, which spin–orbit coupling, left out here, can change. In our tests on four salts of Fe with nearly degenerate d orbitals, the splittings were mostly 1.6 to 3 times too large.", "The remaining notes are on the crystal's structure and ground state.", "Without a U, r²SCAN can turn an insulating oxide or halide with moments into a metal.", "r²SCAN can give a metal moments that are too large, or that the real one lacks, and can choose the wrong order."], "caution": "The crystal's structure or ground state is in some doubt; see the notes after the results.", "values": {"sites": {"Ru": {"isomer_shift_mm_per_s": 0.53, "quadrupole_coupling_mm_per_s": 0.13, "Vzz_1e21_V_per_m2": 1.67, "asymmetry": 0.35, "Vzz_axis": "at 87° to its shortest bond (to O)", "contact_hyperfine_field_T": null}}}, "structure": {"cell": {"a": 8.537, "b": 6.08, "c": 7.619, "beta": 93.55}, "sites": [["Ag", "2a", 0, 0, 0], ["Sr", "2c", 0, 0, 0.5], ["Ru", "4i", 0.3823, 0, 0.2357], ["O", "4i", 0.2587, 0, 0.0457], ["O", "4i", 0.2841, 0, 0.4315], ["O", "8j", 0.0068, 0.2552, 0.7625]], "relaxed_in": "r²SCAN", "starting_structure": "a calculated one from the Alexandria database"}, "ground_state": {"method": "r²SCAN", "program": "dft", "energy_above_hull_meV_per_atom": 103, "magnetic_order": "ferromagnetic"}, "notes_on_the_results": {"notes": ["At Ru the calculation gives a contact hyperfine field of −22.4 T, counted as positive along the crystal's net spin moment.", "By Löwdin's projections, Ru's d orbitals hold 5.93 electrons, and dxy + dx²−y² − (dxz + dyz)/2 − dz² is −0.03, with z along the axis of Vzz. These counts move charge from anions to cations, so they compare only between sites with like neighbours, and to about 0.03 electron. A positive imbalance makes Vzz more positive, but uneven p orbitals, which aren't counted, often outweigh it.", "The remaining notes are on the crystal's structure and ground state.", "The ground state leaves out spin–orbit coupling, which is strong on Ru, and can change or remove the moments, and with them the order and any gap."]}, "run_times": {"this_property": ["r²SCAN single point with electric field gradients, 2 runs (12 atoms, spin-polarised): 36 s (480 k-points) and 71 s (1,008 k-points) on 16 vCPUs (AMD EPYC).", "r²SCAN single point (12 atoms, 512 k-points, spin-polarised): 55 s on 16 vCPUs (AMD EPYC).", "Together these used 43 vCPU-minutes."]}}